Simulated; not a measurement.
{"formula": "PaAs2", "space_group": "P4/nmm", "property": "Bader charges", "method": {"name": "r²SCAN, with Bader's analysis of the density", "program": "our DFT code", "known_error": "In our tests on over 100 crystals, our DFT code's and VASP's mean charges of an element differed by 0.01 e in the median, and by about 0.3 e at most, in perchlorates, where our DFT code's match a calculation with all the electrons."}, "notes": ["Sites are numbered by element in the order of the structure's list, and are given only where an element's atoms differ by 0.05 e or more.", "A Bader charge is not an oxidation state: in a salt it's usually smaller, and in an alloy it also counts how the atoms share the space.", "Our own script averages the atoms' charges, and gives any maximum of the density on a bond between two like atoms of a non-metal or metalloid to those atoms.", "Electrons between the atoms, as in an electride, count as an atom's unless the density has a maximum there.", "The values leave out spin–orbit coupling.", "The remaining notes are on the crystal's structure and ground state.", "Few compounds of Pa have been made, so a missing competing phase is likelier than usual.", "DFT can miss strong correlation in the 5f bands of protactinium, so the real states at the Fermi level may be quite different."], "structure": {"origin_choice": 2, "cell": {"a": 4.007, "c": 8.165}, "sites": [["Pa", "2c", 0.25, 0.25, 0.2785], ["As", "2a", 0.75, 0.25, 0], ["As", "2c", 0.25, 0.25, 0.6385]], "relaxed_in": "r²SCAN", "starting_structure": "a calculated one from the Materials Project"}, "values": {"mean_charges_e": {"Pa": 1.83, "As": -0.92}, "charges_of_unlike_sites_e": {"As1": -0.62, "As2": -1.21}, "mean_basin_volumes_Å3": {"Pa": 19.9, "As": 22.8}}, "ground_state": {"method": "r²SCAN", "program": "our DFT code", "energy_above_hull_meV_per_atom": 0, "magnetic_order": "none"}, "run_times": {"this_property": ["Our DFT code, r²SCAN single point with Bader charges (6 atoms, 648 k-points): 23 s on 4 vCPUs (AMD EPYC)."]}}